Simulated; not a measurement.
{"formula": "Cu(SO2)2(PF6)2", "space_group": "Fdd2", "property": "orbital make-up of the electronic states", "method": {"name": "r²SCAN, with Löwdin's projections of the states", "program": "our DFT code", "known_error": "In our tests on 61 crystals, our DFT code and VASP agreed within 0.05 eV on a centre and 1 point on a share nine times in ten, but another choice of orbitals often changes a share by 10 to 60% of itself, and typically moves a centre by 0.1 eV, or by 0.3 for an early metal's d and 0.7 for a metal's p."}, "notes": ["Our DFT code projects the states on free atoms' orbitals, made orthogonal by Löwdin's method, and our own script averages over energy, so counts and shares are approximate.", "A shell's centre is the mean energy of the middle 80% of its filled states, over all its element's atoms, and its marks are the means around their 10% and 90% points. Its count includes its share of the bonds, so a formally empty shell has one too.", "What a shell has below the lowest energy that is counted, as in the 2s bands of N, O and F, is left out, so its count can be short.", "Energies are from the valence-band top, and states are counted down to −12 eV. A shell may have gaps between its marks, so its centre is a mean and needn't be a level. Weight in a distant band can pull a mark far out, and the centre too.", "The shares of the highest filled and the lowest empty state are means over any states that are degenerate with them. Those within 0.3 eV can differ, since a flatter band nearby can outweigh that state.", "The rest of the states lies in shells that aren't named, such as most elements' outer s, or in no orbital, as between the atoms. Most metals' empty p shells aren't projected on, so their neighbours' counts and shares take in part of that weight.", "The remaining notes are on the crystal's structure and ground state.", "r²SCAN binds monovalent Cu in oxides too weakly against divalent Cu and the metal, by about 0.1 eV for each Cu atom in our test against measurement. So it makes Cu₂O unstable against CuO and Cu, though the real one is stable.", "r²SCAN can choose the wrong magnetic order, or give one to a crystal that really has none."], "caution": "The crystal's structure or ground state is in some doubt; see the notes after the results.", "structure": {"cell": {"a": 14.464, "b": 17.765, "c": 8.763}, "sites": [["Cu", "8a", 0, 0, -0.0395], ["P", "16b", 0.0979, 0.1959, 0.9108], ["S", "16b", 0.0979, 0.1608, 0.4186], ["O", "16b", 0.0682, 0.1086, 0.3052], ["O", "16b", 0.0811, 0.4653, 0.6235], ["F", "16b", 0.0187, 0.2078, 0.0366], ["F", "16b", 0.0246, 0.1918, 0.7772], ["F", "16b", 0.0676, 0.4326, 0.0489], ["F", "16b", 0.0731, 0.4481, 0.3085], ["F", "16b", 0.1089, 0.2853, 0.8951], ["F", "16b", 0.0921, 0.1055, 0.9416]], "relaxed_in": "r²SCAN", "starting_structure": "a calculated one from the Open Quantum Materials Database"}, "values": {"filled_shells": {"Cu 3d": {"electrons_per_atom": 9.1, "centre_eV": -1.73, "lower_mark_eV": -4.3, "upper_mark_eV": -0.5}, "P 3p": {"electrons_per_atom": 0.8, "centre_eV": -6.73, "lower_mark_eV": -7.2, "upper_mark_eV": -5.3}, "S 3p": {"electrons_per_atom": 2.2, "centre_eV": -5.16, "lower_mark_eV": -6.8, "upper_mark_eV": -2.0}, "O 2p": {"electrons_per_atom": 4.7, "centre_eV": -3.66, "lower_mark_eV": -7.5, "upper_mark_eV": -1.2}, "F 2p": {"electrons_per_atom": 5.6, "centre_eV": -3.54, "lower_mark_eV": -7.0, "upper_mark_eV": -1.5}}, "shares_within_0.3_eV_of_the_valence_band_top_percent": {"Cu 3d": 76, "F 2p": 12, "O 2p": 6, "S 3p": 1, "the rest": 5}, "shares_within_0.3_eV_of_the_conduction_band_bottom_percent": {"Cu 3d": 71, "O 2p": 11, "F 2p": 8, "S 3p": 2, "the rest": 7}, "shares_of_the_highest_filled_state_percent": {"Cu 3d": 76, "F 2p": 15, "O 2p": 4, "the rest": 5}, "shares_of_the_lowest_empty_state_percent": {"Cu 3d": 71, "O 2p": 11, "F 2p": 8, "S 3p": 2, "the rest": 7}, "other_spins_edge_below_the_valence_band_top_eV": 0.53, "other_spins_edge_above_the_conduction_band_bottom_eV": 1.45, "top_and_bottom_have_opposite_spins": false}, "ground_state": {"method": "r²SCAN", "program": "our DFT code", "energy_above_hull_meV_per_atom": 34, "magnetic_order": "ferromagnetic", "kind_of_order_is_decided_in_this_method": false}, "notes_on_the_results": {"notes": ["The remaining notes are on the crystal's structure and ground state.", "The crystal's relaxation moved far from the starting structure.", "The magnetic order is undecided, since the lowest states are too close to rank with confidence.", "Without a U, the gap in r²SCAN of a compound with moments on an open d shell can be several times too narrow."]}, "run_times": {"this_property": ["Our DFT code, r²SCAN single point with density of states (42 atoms, 4×4×4 k-mesh, 8×8×8 k-mesh for the density of states, spin-polarised): 5.3 min on 16 vCPUs (AMD EPYC)."]}}